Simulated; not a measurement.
{"formula": "LaNb7O12", "space_group": "P2_1/c", "property": "point defect", "of": {"defect": "interstitial H"}, "method": {"name": "DD-RSH-CAM supercell at one k-point, with the atoms held where r²SCAN left them after a search in PBEsol, and corrected for its size", "program": "VASP 6.6.1, with our DFT code for the band gap and the permittivities, and pydefect 0.10.1 for the correction", "known_error": "Hydrogen's levels were 0.13 eV from measured ones on average in eight semiconductors."}, "notes": ["Charges from +1 to −3 were calculated, in a supercell of 80 atoms whose images lie 9.2 Å apart. There, at one mean-value k-point, away from Γ, VASP relaxed 19 defect structures with PBEsol, and then, with r²SCAN, the best at each charge that the defect held. A relaxation stops, often at its first step in the second functional, once it is predicted to gain under 4 meV more in the first or 8 meV in the second, and that gain is counted. One that runs out of steps may have up to 50 meV left. The size correction (after Kumagai and Oba) uses a static permittivity of 24 to 39 by axis.", "Only its likeliest places were calculated, so a lower one may have been missed. Only the nearest neighbours are listed, so longer bonds may be left out.", "A shallow level's depth isn't the hybrid's own, since the model takes its mass and permittivity from the study in r²SCAN."], "caution": "Some of these results are doubtful; see the notes after them.", "values": {"host_band_gap_eV": 1.22, "stable_charges": [1, 0], "transition_levels": [{"charges": "+1/0", "above_valence_band_eV": 1.18, "below_conduction_band_eV": 0.04, "kind": "shallow donor"}]}, "structure": {"cell": {"a": 10.797, "b": 9.226, "c": 10.341, "beta": 104.35}, "sites": [["La", "4e", 0.3335, 0.017, 0.0508], ["Nb", "4e", -0.0001, 0.1146, 0.8398], ["Nb", "4e", 0.1489, 0.6273, 0.9613], ["Nb", "4e", 0.1553, 0.1254, 0.6176], ["Nb", "4e", 0.2799, 0.1159, 0.4075], ["Nb", "4e", 0.2824, 0.6235, 0.2324], ["Nb", "4e", 0.4118, 0.6343, 0.0319], ["Nb", "4e", 0.419, 0.1192, 0.6846], ["O", "2a", 0, 0, 0], ["O", "2c", 0, 0, 0.5], ["O", "4e", 0.0043, 0.2323, 0.6839], ["O", "4e", 0.1363, 0.741, 0.621], ["O", "4e", 0.1388, 0.5056, 0.7839], ["O", "4e", 0.1508, 0.0089, 0.7937], ["O", "4e", 0.1508, 0.236, 0.9541], ["O", "4e", 0.2809, 0.7291, 0.4208], ["O", "4e", 0.2912, 0.2313, 0.2206], ["O", "4e", 0.4139, 0.7304, 0.6873], ["O", "4e", 0.4238, 0.2491, 0.0186], ["O", "4e", 0.4292, 0.502, 0.3562], ["O", "4e", 0.4309, 0.5007, 0.8621]], "relaxed_in": "r²SCAN", "starting_structure": "a calculated one from the Materials Project"}, "ground_state": {"method": "r²SCAN", "program": "our DFT code", "energy_above_hull_meV_per_atom": 0, "magnetic_order": "none"}, "notes_on_the_results": {"notes": ["VASP then ran DD-RSH-CAM on five of the defect's structures and on the perfect cell, with the atoms held. Those are the states that were stable in r²SCAN or might become so, and the hybrid hasn't tested any other charge. The valence-band top is the perfect cell's highest level, moved by r²SCAN's step from its k-point to the true top, and the gap of 1.2 eV is DD-RSH-CAM's by our DFT code. DD-RSH-CAM's share of exact exchange falls from 100% at short range to 10% at long range, which is the inverse of the crystal's electronic permittivity, and is half way between at 0.3 Å. Where a band edge is made of d levels whose shell isn't full, DD-RSH-CAM's gap can be far too wide: by 1 to 3 eV in the monoxides from MnO to NiO (Liu et al., 2020, J. Phys.: Condens. Matter 32, 015502). In our tests it is 0.7 eV too wide in TiO₂, whose shell is empty, and in LiCoO₂, whose cobalt has no moment, it is 6.5 eV where HSE06 gives 4.2.", "As the Fermi level rises through the gap, the defect's charge goes from +1 to 0. (+1/0) is shallow: no deeper state of its electron was found, and a hydrogen-like model with a calculated band mass of 3.1 free-electron masses binds it by roughly 0.043 eV. No negative state was found to be stable in the gap (though the crossing (+1/−2) lies only 0.02 eV inside the conduction band).", "Counting from the valence-band top, the study from r²SCAN's energies, in HSE06's gap of 1.2 eV, has (+1/0) shallow, about 0.043 eV from the conduction-band bottom by a hydrogen-like model.", "At a charge of +1, it has 6 Nb at 1.99 to 2.04 Å.", "In DD-RSH-CAM some of the charge is in a band at a charge of 0, so that state is left out.", "At a charge of −2, DD-RSH-CAM leaves a force of 1.0 eV/Å, net of any in the perfect cell, on an atom of a localised state that misses being stable by 0.09 eV, so that state might gain up to some tenths of an eV by relaxing.", "These further numbers aren't settled. A state at a charge of 0 isn't counted, since some of the charge is in a band. If it is counted, then by DD-RSH-CAM's own states, at +1, 0, −1, −2 and −3, (+1/0) lies 0.30 eV below the conduction-band bottom. The energy of so spread an electron depends on the cell. At its one k-point, the perfect crystal's lowest empty level lies 0.03 eV above the conduction-band bottom, and the electron gains up to 0.19 eV by exchange with itself.", "The remaining notes are on the crystal's structure and ground state.", "At its size, the gap in r²SCAN is typically 20 to 40% too narrow, by our tests, and can be under half the real one."]}, "run_times": {"this_property": ["Our DFT code, r²SCAN DFPT permittivity and Born charges with their ground state (80 atoms, 36 k-points, further k-points of its own for the field's response): 13 min on 16 vCPUs (AMD EPYC).", "Our DFT code, RPA@r²SCAN dielectric matrix at one q-point with its ground state (80 atoms, 1 k-point, 4,163 empty bands, 100 eV screening cutoff): 6.8 min on 16 vCPUs (AMD EPYC).", "Our DFT code, DD-RSH-CAM single point (80 atoms, 6 k-points): 8.0 min on 32 vCPUs (AMD EPYC).", "Our DFT code, r²SCAN single point (80 atoms, 12 k-points): 94 s on 4 vCPUs (Intel Xeon Platinum 8488C).", "Our DFT code, HSE06 single point (80 atoms, 6 k-points): 5.6 min on 32 vCPUs (AMD EPYC).", "Our DFT code, r²SCAN single point with band energies (80 atoms, 24 k-points, bands at 4 k-points): 76 s on 4 vCPUs (Intel Xeon 6975P-C).", "Our DFT code, r²SCAN DFPT Γ-point phonons, permittivity and Born charges with their ground state (80 atoms, 36 k-points, further k-points of its own for the field's response): 46 s on one H100 GPU.", "pydefect, finite-size charge corrections, 26 runs: 2 to 3 s each on 4 vCPUs, summing to 54 s.", "Its runs, timed or not, include those on the perfect crystal, and the semilocal search for the defect's structures."]}}